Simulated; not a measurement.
{"formula": "La2Pt4InGa3", "space_group": "P-4m2", "property": "orbital make-up of the electronic states", "method": {"name": "r²SCAN, with Löwdin's projections of the states", "program": "our DFT code", "known_error": "In our tests on 61 crystals, our DFT code and VASP agreed within 0.05 eV on a centre and 1 point on a share nine times in ten, but another choice of orbitals often changes a share by 10 to 60% of itself, and typically moves a centre by 0.1 eV, or by 0.3 for an early metal's d and 0.7 for a metal's p."}, "notes": ["Our DFT code projects the states on free atoms' orbitals, made orthogonal by Löwdin's method, and our own script averages over energy, so counts and shares are approximate.", "A shell's centre is the mean energy of the middle 80% of its filled states, over all its element's atoms, and its marks are the means around their 10% and 90% points. Its count includes its share of the bonds, so a formally empty shell has one too.", "Energies are from the Fermi level, and states are counted down to −12 eV, or −17 for La 5d, In 5s, In 5p, Ga 4s and Ga 4p. A shell may have gaps between its marks, so its centre is a mean and needn't be a level. Weight in a distant band can pull a mark far out, and the centre too.", "Densities of states are of both spins, and are converged to about 5%, except beside narrow peaks and in dips. Those at the Fermi level are averaged over about 0.1 eV, so beside a steep edge they take in its tail.", "The rest of the states lies in shells that aren't named, such as most elements' outer s, or in no orbital, as between the atoms. Most metals' empty p shells aren't projected on, so their neighbours' counts and shares take in part of that weight.", "The d shell of La is wide enough to take in part of the neighbours' states, so its weight in the filled states and at the Fermi level can be too high.", "The f shell of La is empty in the free atom, so its count is mixed in from other states, and its weight in the filled states and at the Fermi level depends much on the projection.", "These states are calculated without spin–orbit coupling, which would split In 5p and Pt 5d."], "structure": {"cell": {"a": 4.371, "c": 10.622}, "sites": [["La", "2g", 0, 0.5, 0.2434], ["Pt", "1a", 0, 0, 0], ["Pt", "1b", 0.5, 0.5, 0], ["Pt", "2g", 0, 0.5, 0.6453], ["In", "1c", 0.5, 0.5, 0.5], ["Ga", "1d", 0, 0, 0.5], ["Ga", "2g", 0, 0.5, 0.8787]], "relaxed_in": "r²SCAN", "starting_structure": "a calculated one from the Alexandria database"}, "values": {"filled_shells": {"La 5d": {"electrons_per_atom": 1.9, "centre_eV": -2.74, "lower_mark_eV": -6.9, "upper_mark_eV": -0.2}, "La 4f": {"electrons_per_atom": 0.2, "centre_eV": -2.01, "lower_mark_eV": -4.7, "upper_mark_eV": -0.1}, "Pt 5d": {"electrons_per_atom": 9.0, "centre_eV": -3.48, "lower_mark_eV": -5.0, "upper_mark_eV": -2.1}, "In 5s": {"electrons_per_atom": 1.1, "centre_eV": -5.99, "lower_mark_eV": -8.8, "upper_mark_eV": -1.4}, "In 5p": {"electrons_per_atom": 2.0, "centre_eV": -3.35, "lower_mark_eV": -7.5, "upper_mark_eV": -0.3}, "Ga 4s": {"electrons_per_atom": 1.2, "centre_eV": -6.82, "lower_mark_eV": -8.8, "upper_mark_eV": -1.6}, "Ga 4p": {"electrons_per_atom": 2.1, "centre_eV": -3.25, "lower_mark_eV": -6.2, "upper_mark_eV": -0.4}}, "states_at_the_fermi_level_per_eV_per_atom": 0.7, "mean_states_per_eV_per_atom_in_ranges_from_the_fermi_level": {"−1.5 to 0 eV": 0.47, "−0.3 to 0 eV": 0.78, "0 to 0.3 eV": 0.56, "0 to 1.5 eV": 0.49}, "shares_at_the_fermi_level_percent": {"La 5d": 26, "Ga 4p": 26, "Pt 5d": 23, "In 5p": 10, "La 4f": 3, "Ga 4s": 3, "In 5s": 1, "the rest": 9}, "states_at_the_fermi_level_per_eV_per_atom_of_its_element": {"La 5d": 0.9, "La 4f": 0.12, "Pt 5d": 0.4, "In 5s": 0.043, "In 5p": 0.7, "Ga 4s": 0.076, "Ga 4p": 0.6}}, "ground_state": {"method": "r²SCAN", "program": "our DFT code", "energy_above_hull_meV_per_atom": 13, "magnetic_order": "none"}, "notes_on_the_results": {"notes": ["Within 1.5 eV of the Fermi level the density of states, per eV and atom and averaged over about 0.1 eV, is highest (0.79) at −0.10 eV. It stays above half of that from −0.72 to +1.08 eV. Within 1.5 eV of the Fermi level it is lowest (0.23) at the lower end of that range."]}, "run_times": {"this_property": ["Our DFT code, r²SCAN single point with density of states (10 atoms, 256 k-points, 1,575-point k-mesh for the density of states): 32 s on 16 vCPUs (AMD EPYC)."]}}